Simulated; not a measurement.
{"formula": "BiCu2O4", "space_group": "I4_1/a", "property": "effective masses", "method": {"name": "r²SCAN without spin–orbit coupling or phonons, as the bare bands' conductivity masses, averaged over each edge's carriers at 300 K", "program": "The DFT code and BoltzTraP2 26.3.1", "known_error": "We have no test on magnets, whose masses depend strongly on the functional."}, "notes": ["A carrier's mass is the harmonic mean over directions.", "The distance to the next band is the least at one k-point, among the states within 0.1 eV of the edge.", "The masses are averaged over magnetic domains.", "Spin–orbit coupling on its heavy atoms can change the masses markedly.", "The moments are held in their order, which a real crystal may have lost at 300 K. Another order, even of nearly the same energy, can halve or double a heavy mass.", "Coordinates of k are in the reciprocal axes of the conventional cell.", "The remaining notes are on the crystal's structure and ground state.", "The ground state's two gaps alone don't show whether spin–orbit coupling has inverted the bands.", "r²SCAN can choose the wrong magnetic order, or give one to a crystal that really has none."], "caution": "Some of these results are doubtful; see the notes after them.", "values": {"electron_mass_mₑ": 1.4, "electron_masses_by_direction_mₑ": {"in the ab plane": 1.9, "along c": 0.93}, "electron_density_of_states_mass_mₑ": 4.9, "effective_density_of_conduction_states_at_300_K_per_cm3": 2.7e+20, "conduction_bottom_at": "near k = (0.24, 0.42, 0.46)", "distance_to_the_next_conduction_band_of_its_spin_eV": 0.28, "hole_mass_mₑ": 2.8, "hole_masses_by_direction_mₑ": {"in the ab plane": 4.0, "along c": 1.8}, "hole_density_of_states_mass_mₑ": 4.2, "effective_density_of_valence_states_at_300_K_per_cm3": 2.2e+20, "valence_top_at": "zone-boundary point k = (0.5, 0, 0.5)", "distance_to_the_next_valence_band_of_its_spin_eV": 0.3}, "structure": {"origin_choice": 2, "cell": {"a": 5.782, "c": 9.705}, "sites": [["Bi", "4a", 0, 0.25, 0.125], ["Cu", "8d", 0, 0, 0.5], ["O", "16f", 0.1434, 0.0293, 0.3254]], "relaxed_in": "r²SCAN", "starting_structure": "a calculated one, made by putting other elements into a structure from the Materials Project or the Crystallography Open Database and relaxing it with the learned potential PET-OMat"}, "ground_state": {"method": "r²SCAN", "program": "dft", "energy_above_hull_meV_per_atom": 0, "magnetic_order": "antiferromagnetic"}, "notes_on_the_results": {"notes": ["The conduction band comes within 0.02 eV of its bottom at a point near k = (0.3, 0.32, 0.43) too.", "HSE06 puts the conduction bottom near k = (0.38, 0.15, 0.43), so the electrons' masses may differ from these.", "HSE06 puts the valence top near k = (0.38, 0.15, 0.43), so the holes' masses may differ from these.", "The gap of these bands, 0.28 eV, is well under HSE06's, 1.43, but HSE06 can overstate the gaps of such compounds, so either may be the nearer.", "The remaining notes are on the crystal's structure and ground state.", "In its magnetic order, a distortion strains the crystal by up to 1.6% and shifts atoms by up to 0.05 Å, which is averaged out in the structure that is given.", "Without a U, the gap in r²SCAN of a compound with moments on an open d shell can be several times too narrow."]}, "run_times": {"this_property": ["r²SCAN single point with band energies, 6 runs (14 atoms, 245 k-points, spin-polarised): from 26 s (bands at 1 k-point) to 1.8 min (bands at 320 k-points) on 16 vCPUs, summing to 7.9 min.", "BoltzTraP2, band interpolation and Boltzmann transport (14 atoms, 10 bands, 667 irreducible k-points): 16 s on 4 vCPUs (AMD EPYC).", "Together these used 2.1 vCPU-hours."]}}